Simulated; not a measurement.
{"material": "Bi(0001) on ZnF₂(100) (rutile structure)", "family": "metal films on oxides and halides", "design": {"metal": "Bi(0001)", "substrate": "ZnF2(100)"}, "interface": "Bi(0001) on ZnF₂(100) (rutile structure)", "metal_structure": "α-arsenic", "model": "A clean film on a clean face, at 0 K. It is strained to a common cell with at least six of its atoms to a layer, and never to a smaller one or a multiple of that, even where the two lattices match, so it usually meets the face at many different sites. The work of adhesion is the work to part them, or twice the metal's surface energy if that is less. The contact angle follows from it by the Young–Dupré equation.", "method": "r²SCAN+rVV10 with PAW at 450 eV, in the DFT code. The learned potential PET-MAD searched for the face's reconstruction and the film's placing, and DFT relaxed the lowest that it found, with the ceramic's lower half held and the film's outer layers rigid. There is no dipole correction. Each material's crystal and surface energy, and an insulator's band edges, were calculated once beforehand, and aren't among this design's timed runs.", "check_against_measurements": {"summary": "The work of adhesion was compared with published wetting, mostly read at second hand (Harding 1970, Ogino 1973, Li 1992, Gladkikh 2015, and others). Nearly all is of liquid drops, whose works were divided by 0.78, the median ratio of the liquids' measured tensions to the calculated surface energies. On 46 pairs, changes were 0.73 J/m² off, against 0.84 for predicting none, but changes of substrate alone were no better than predicting none, and Fe, Co and Ni on silica came out about 1 J/m² too low. So the least change is supported only for a change of metal. A single contact angle, fitted to all pairs, does better, at 0.60. Pairs that reacted in the laboratory were left out, though some are allowed here, such as Ti on MgO. The angle was not scored, and the height and the barrier are unchecked. Three pairs that were found later, on Y₂O₃ and BaTiO₃, were missed by 0.4 to 0.6 J/m², and leave those figures nearly as they are. Only 16 of the listed crystals were compared, so the rest are unchecked, as are films of Sb, Bi and compounds.", "properties": {"work of adhesion": {"bar": "missed, with an error in a change of 0.73 J/m² where at most 0.45 was allowed, and 73% of signs right where 80% were needed", "least_change_taken_as_resolved": "0.8 J/m²"}}, "failed": {"a work of adhesion's change between two substrates": "an error in a change of 0.68 J/m², against a bar of 0.45 and 0.60 for predicting no change"}}, "known_limit": "The work to part is the strained film's, while the metal's surface energy is the unstrained one. The contact angle, the cap on the work of adhesion and any interface energy therefore mix the two, and may be biased where the strain changes the film's area by over 5%, as it does in this cell. The size of that bias wasn't calculated.", "warnings": ["A barrier below about 1 eV may be no barrier at all, since r²SCAN's Fermi level stops near its own conduction edge, which lies up to 0.8 eV below HSE06's.", "There is no spin–orbit coupling, which weakens the bonds of metallic bismuth, and lowers the conduction edge of a compound of lead or bismuth."], "work_of_adhesion_J_per_m2": 0.25, "work_to_part_J_per_m2": 0.25, "work_to_part_before_sides_relax_J_per_m2": 0.27, "work_to_part_by_PET_MAD_J_per_m2": 0.29, "given_back_as_sides_relax_J_per_m2": {"film": 0.01, "ceramic": 0.01}, "contact_angle_degrees": 101, "metal_surface_energy_J_per_m2": 0.31, "ceramic_surface_energy_mean_of_both_faces_J_per_m2": 0.8, "first_layer_above_highest_ceramic_atom_angstrom": 2.7, "first_layer_to_nearest_ceramic_atom": {"Bi–F": {"least_angstrom": 3.07, "mean_angstrom": 3.26, "film_atoms": 7, "film_atoms_near_the_least": 6, "near_means_within_angstrom": 0.35}, "Bi–Zn": {"least_angstrom": 3.74, "mean_angstrom": 4.08, "film_atoms": 7, "film_atoms_near_the_least": 3, "near_means_within_angstrom": 0.35}}, "in_the_top_angstrom_of_a_cell_of_the_bare_face": "1 F and 1 Zn", "area_angstrom2": 116.8, "film_principal_strains": [0.0, -0.057], "angle_as_laid_between_film_shortest_in_plane_bond_and_face_shortest_repeat_degrees": 8.5, "k_mesh": [4, 2, 1], "electron_barrier_with_HSE06_edges_eV": 0.35, "ceramic_HSE06_gap_on_its_mesh_eV": 6.19, "barrier_range_over_the_middle_atoms_eV": 0.09, "barrier_definition": "The bulk's HSE06 conduction edge, lined up on the electrostatic potential at the slab's middle atoms, less the slab's r²SCAN+rVV10 Fermi level. The range is the span of those atoms' line-ups. That span is between single sites of a thin, relaxed slab, and isn't the mean's error. In 173 test designs the innermost atoms alone moved the mean by at most about 0.25 eV.", "bulk_HSE06_and_r2SCAN_edges_seconds_on_16_CPUs": 20, "crystals": ["ZnF₂ is indexed in P42/mnm, with a = 4.683 Å, c = 3.118 Å, as DFT relaxed it. It started from the Crystallography Open Database's entry 2103615, which PET-MAD relaxed first.", "Bi is indexed in R-3m, with a = 4.521 Å, c = 12.034 Å, as DFT relaxed it. It started from the Crystallography Open Database's entry 9009658, which PET-MAD relaxed first."], "structure_relaxed_by_PET_MAD": {"cell_angstrom": [[-4.683, 6.237, 0.0], [-14.049, -6.237, 0.0], [0.0, 0.0, 32.93]], "elements": ["F", "F", "F", "F", "F", "F", "F", "F", "Zn", "Zn", "Zn", "Zn", "Zn", "Zn", "Zn", "Zn", "F", "F", "F", "F", "F", "F", "F", "F", "F", "F", "F", "F", "F", "F", "F", "F", "Zn", "Zn", "Zn", "Zn", "Zn", "Zn", "Zn", "Zn", "F", "F", "F", "F", "F", "F", "F", "F", "F", "F", "F", "F", "F", "F", "F", "F", "Zn", "Zn", "Zn", "Zn", "Zn", "Zn", "Zn", "Zn", "F", "F", "F", "F", "F", "F", "F", "F", "F", "F", "F", "F", "F", "F", "F", "F", "Zn", "Zn", "Zn", "Zn", "Zn", "Zn", "Zn", "Zn", "F", "F", "F", "F", "F", "F", "F", "F", "Bi", "Bi", "Bi", "Bi", "Bi", "Bi", "Bi", "Bi", "Bi", "Bi", "Bi", "Bi", "Bi", "Bi", "Bi", "Bi", "Bi", "Bi", "Bi", "Bi", "Bi", "Bi", "Bi", "Bi", "Bi", "Bi", "Bi", "Bi", "Bi", "Bi", "Bi", "Bi", "Bi", "Bi", "Bi", "Bi", "Bi", "Bi", "Bi", "Bi", "Bi", "Bi"], "positions_angstrom": [[-12.33, -3.122, 5.5], [-2.964, 3.115, 5.5], [-2.964, -0.004, 5.5], [-7.647, -0.004, 5.5], [-12.33, -0.004, 5.5], [-17.013, -0.004, 5.5], [-7.647, 3.115, 5.5], [-7.647, -3.122, 5.5], [-11.756, -1.563, 6.48], [-16.438, -1.563, 6.48], [-2.39, 1.556, 6.48], [-7.073, 1.556, 6.48], [-11.756, 1.556, 6.48], [-11.756, -4.681, 6.48], [-7.073, 4.674, 6.48], [-7.073, -1.563, 6.48], [-10.671, -3.12, 7.346], [-15.354, -3.12, 7.346], [-1.305, -0.001, 7.346], [-5.988, -0.001, 7.346], [-10.671, -0.001, 7.346], [-15.354, -0.001, 7.346], [-5.988, 3.117, 7.346], [-10.671, 3.117, 7.346], [-13.077, -1.56, 7.964], [-3.711, 4.677, 7.964], [-3.711, 1.558, 7.964], [-8.394, 1.558, 7.964], [-13.077, 1.558, 7.964], [-13.077, -4.678, 7.964], [-3.711, -1.56, 7.964], [-8.394, -1.56, 7.964], [-9.368, -3.119, 8.852], [-14.051, -3.119, 8.852], [-0.002, -0.0, 8.852], [-4.685, -0.0, 8.852], [-9.368, -0.0, 8.852], [-14.051, -0.0, 8.852], [-4.685, 3.118, 8.852], [-9.368, 3.118, 8.852], [-10.289, -1.559, 9.776], [-14.972, -1.559, 9.776], [-14.972, -4.678, 9.776], [-5.606, 1.559, 9.776], [-10.289, 1.559, 9.776], [-14.972, 1.559, 9.776], [-5.606, 4.678, 9.776], [-5.606, -1.559, 9.776], [-12.672, -3.121, 10.372], [-3.312, 3.123, 10.363], [-3.313, -0.005, 10.366], [-7.983, 0.002, 10.364], [-12.667, -0.004, 10.362], [-17.358, 0.006, 10.373], [-7.987, 3.119, 10.367], [-7.984, -3.118, 10.361], [-11.691, -1.558, 11.196], [-16.383, -1.553, 11.19], [-2.34, 1.56, 11.184], [-7.001, 1.561, 11.192], [-11.693, 1.558, 11.186], [-11.694, -4.675, 11.2], [-7.011, 4.674, 11.193], [-7.004, -1.558, 11.189], [-10.727, -3.119, 12.141], [-15.417, -3.114, 12.11], [-1.362, -0.001, 12.11], [-6.039, 0.001, 12.144], [-10.723, 0.003, 12.137], [-15.415, 0.004, 12.143], [-6.04, 3.119, 12.149], [-10.722, 3.114, 12.134], [-12.986, -1.557, 12.761], [-3.618, 4.68, 12.773], [-3.625, 1.561, 12.76], [-8.289, 1.569, 12.754], [-12.982, 1.553, 12.748], [-12.978, -4.676, 12.791], [-3.602, -1.556, 12.782], [-8.285, -1.564, 12.751], [-9.35, -3.127, 13.554], [-14.072, -3.12, 13.545], [-0.025, -0.006, 13.551], [-4.681, 0.002, 13.577], [-9.341, 0.01, 13.545], [-14.049, -0.003, 13.566], [-4.678, 3.119, 13.581], [-9.365, 3.126, 13.561], [-9.928, -1.551, 14.6], [-14.63, -1.574, 14.629], [-14.736, -4.684, 14.565], [-5.226, 1.558, 14.675], [-9.89, 1.558, 14.649], [-14.574, 1.561, 14.656], [-5.265, 4.685, 14.65], [-5.27, -1.564, 14.64], [-18.461, 1.601, 17.395], [-14.486, -0.185, 17.446], [-15.215, 4.229, 17.418], [-21.866, -1.06, 17.167], [-22.468, 3.383, 17.236], [-25.267, -3.761, 17.288], [-25.913, 0.674, 17.163], [-21.026, 1.27, 18.913], [-17.014, -0.528, 19.035], [-17.687, 3.975, 19.132], [-24.347, -1.338, 18.852], [-20.342, -3.163, 18.779], [-13.639, 2.22, 19.086], [-28.353, 0.451, 18.932], [-20.363, 3.778, 21.806], [-16.349, 1.996, 21.806], [-12.335, 0.214, 21.806], [-23.708, 1.105, 21.806], [-19.694, -0.677, 21.806], [-27.052, -1.568, 21.806], [-23.038, -3.35, 21.806], [-18.802, 1.699, 23.418], [-14.788, -0.083, 23.418], [-15.457, 4.372, 23.418], [-22.146, -0.974, 23.418], [-22.816, 3.481, 23.418], [-25.492, -3.646, 23.418], [-26.16, 0.808, 23.418], [-21.254, 1.402, 25.817], [-17.241, -0.38, 25.817], [-17.91, 4.075, 25.817], [-24.6, -1.27, 25.817], [-20.586, -3.052, 25.817], [-13.896, 2.293, 25.817], [-28.613, 0.511, 25.817], [-20.363, 3.778, 27.43], [-16.349, 1.996, 27.43], [-12.335, 0.214, 27.43], [-23.708, 1.105, 27.43], [-19.694, -0.677, 27.43], [-27.052, -1.568, 27.43], [-23.038, -3.35, 27.43]]}, "structure_relaxed_by_DFT": {"cell_angstrom": [[-4.683, 6.237, 0.0], [-14.049, -6.237, 0.0], [0.0, 0.0, 32.93]], "elements": ["F", "F", "F", "F", "F", "F", "F", "F", "Zn", "Zn", "Zn", "Zn", "Zn", "Zn", "Zn", "Zn", "F", "F", "F", "F", "F", "F", "F", "F", "F", "F", "F", "F", "F", "F", "F", "F", "Zn", "Zn", "Zn", "Zn", "Zn", "Zn", "Zn", "Zn", "F", "F", "F", "F", "F", "F", "F", "F", "F", "F", "F", "F", "F", "F", "F", "F", "Zn", "Zn", "Zn", "Zn", "Zn", "Zn", "Zn", "Zn", "F", "F", "F", "F", "F", "F", "F", "F", "F", "F", "F", "F", "F", "F", "F", "F", "Zn", "Zn", "Zn", "Zn", "Zn", "Zn", "Zn", "Zn", "F", "F", "F", "F", "F", "F", "F", "F", "Bi", "Bi", "Bi", "Bi", "Bi", "Bi", "Bi", "Bi", "Bi", "Bi", "Bi", "Bi", "Bi", "Bi", "Bi", "Bi", "Bi", "Bi", "Bi", "Bi", "Bi", "Bi", "Bi", "Bi", "Bi", "Bi", "Bi", "Bi", "Bi", "Bi", "Bi", "Bi", "Bi", "Bi", "Bi", "Bi", "Bi", "Bi", "Bi", "Bi", "Bi", "Bi"], "positions_angstrom": [[-12.33, -3.122, 5.5], [-2.964, 3.115, 5.5], [-2.964, -0.004, 5.5], [-7.647, -0.004, 5.5], [-12.33, -0.004, 5.5], [-17.013, -0.004, 5.5], [-7.647, 3.115, 5.5], [-7.647, -3.122, 5.5], [-11.756, -1.563, 6.48], [-16.438, -1.563, 6.48], [-2.39, 1.556, 6.48], [-7.073, 1.556, 6.48], [-11.756, 1.556, 6.48], [-11.756, -4.681, 6.48], [-7.073, 4.674, 6.48], [-7.073, -1.563, 6.48], [-10.671, -3.12, 7.346], [-15.354, -3.12, 7.346], [-1.305, -0.001, 7.346], [-5.988, -0.001, 7.346], [-10.671, -0.001, 7.346], [-15.354, -0.001, 7.346], [-5.988, 3.117, 7.346], [-10.671, 3.117, 7.346], [-13.077, -1.56, 7.964], [-3.711, 4.677, 7.964], [-3.711, 1.558, 7.964], [-8.394, 1.558, 7.964], [-13.077, 1.558, 7.964], [-13.077, -4.678, 7.964], [-3.711, -1.56, 7.964], [-8.394, -1.56, 7.964], [-9.368, -3.119, 8.852], [-14.051, -3.119, 8.852], [-0.002, -0.0, 8.852], [-4.685, -0.0, 8.852], [-9.368, -0.0, 8.852], [-14.051, -0.0, 8.852], [-4.685, 3.118, 8.852], [-9.368, 3.118, 8.852], [-10.289, -1.559, 9.776], [-14.972, -1.559, 9.776], [-14.972, -4.678, 9.776], [-5.606, 1.559, 9.776], [-10.289, 1.559, 9.776], [-14.972, 1.559, 9.776], [-5.606, 4.678, 9.776], [-5.606, -1.559, 9.776], [-12.653, -3.12, 10.331], [-3.293, 3.123, 10.318], [-3.294, -0.009, 10.32], [-7.96, 0.001, 10.317], [-12.646, -0.006, 10.32], [-17.338, 0.006, 10.33], [-7.964, 3.116, 10.321], [-7.963, -3.122, 10.316], [-11.696, -1.559, 11.224], [-16.392, -1.555, 11.214], [-2.351, 1.556, 11.205], [-7.0, 1.557, 11.215], [-11.698, 1.553, 11.21], [-11.702, -4.676, 11.224], [-7.018, 4.666, 11.216], [-7.006, -1.562, 11.208], [-10.709, -3.124, 12.104], [-15.399, -3.116, 12.064], [-1.348, -0.009, 12.058], [-6.018, -0.003, 12.108], [-10.7, -0.001, 12.105], [-15.398, -0.0, 12.107], [-6.019, 3.114, 12.118], [-10.703, 3.105, 12.094], [-12.986, -1.561, 12.764], [-3.618, 4.676, 12.776], [-3.628, 1.554, 12.75], [-8.288, 1.564, 12.741], [-12.979, 1.543, 12.752], [-12.973, -4.684, 12.795], [-3.606, -1.566, 12.779], [-8.277, -1.573, 12.739], [-9.371, -3.134, 13.574], [-14.106, -3.135, 13.563], [-0.066, -0.014, 13.566], [-4.702, -0.014, 13.604], [-9.349, -0.003, 13.568], [-14.085, -0.015, 13.599], [-4.7, 3.109, 13.619], [-9.393, 3.11, 13.583], [-9.966, -1.562, 14.547], [-14.706, -1.592, 14.571], [-14.85, -4.695, 14.469], [-5.273, 1.538, 14.629], [-9.928, 1.543, 14.605], [-14.648, 1.556, 14.601], [-5.368, 4.681, 14.574], [-5.373, -1.583, 14.562], [-18.482, 1.643, 17.432], [-14.507, -0.16, 17.507], [-15.283, 4.244, 17.516], [-21.898, -1.04, 17.126], [-22.492, 3.396, 17.225], [-25.343, -3.75, 17.339], [-25.993, 0.676, 17.155], [-21.078, 1.276, 18.916], [-17.062, -0.52, 19.059], [-17.747, 3.99, 19.222], [-24.377, -1.302, 18.85], [-20.391, -3.148, 18.763], [-13.68, 2.237, 19.177], [-28.391, 0.488, 18.997], [-20.34, 3.77, 21.733], [-16.326, 1.988, 21.733], [-12.312, 0.206, 21.733], [-23.685, 1.097, 21.733], [-19.671, -0.685, 21.733], [-27.03, -1.576, 21.733], [-23.016, -3.358, 21.733], [-18.779, 1.691, 23.346], [-14.765, -0.091, 23.346], [-15.434, 4.364, 23.346], [-22.124, -0.982, 23.346], [-22.793, 3.473, 23.346], [-25.469, -3.655, 23.346], [-26.138, 0.8, 23.346], [-21.232, 1.394, 25.744], [-17.218, -0.388, 25.744], [-17.887, 4.067, 25.744], [-24.577, -1.279, 25.744], [-20.563, -3.061, 25.744], [-13.873, 2.285, 25.744], [-28.591, 0.503, 25.744], [-20.34, 3.77, 27.357], [-16.326, 1.988, 27.357], [-12.312, 0.206, 27.357], [-23.685, 1.097, 27.357], [-19.671, -0.685, 27.357], [-27.03, -1.576, 27.357], [-23.016, -3.358, 27.357]]}, "run_times": ["search of a film's placings with PET-MAD (138 atoms): 66 s on 16 vCPUs (AMD EPYC).", "r²SCAN+rVV10 relaxation of a slab, 5 runs (42 to 138 atoms): 50 to 243 s each on 16 vCPUs (AMD EPYC, Intel Xeon).", "r²SCAN+rVV10 levels of a slab (138 atoms): 152 s on 16 vCPUs (Intel Xeon)."]}